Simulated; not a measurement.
{"formula": "Sr2SnO4", "space_group": "P4_2/ncm", "property": "Seebeck coefficient against doping and temperature", "of": {"carriers": "electrons"}, "method": {"name": "Boltzmann equation at a constant relaxation time, on HSE06's bands with spin–orbit coupling, as our own script fitted them to its levels and r²SCAN's", "program": "The DFT code and BoltzTraP2 26.3.1"}, "notes": ["BoltzTraP2 interpolated the bands from 54 k-points that symmetry leaves distinct, and misses further points near the edges by about 6 meV.", "Each mass is that of one parabolic band with as many electrons and the same conductivity or Seebeck coefficient.", "The values without an axis are for grains of all orientations side by side.", "While one sign of carrier conducts, the coefficient depends on how the relaxation time changes with energy, and not on its length. The second set of values has scattering in proportion to the density of states, which in doped crystals missed measurements by more, nearly always falling short, and sometimes had the wrong sign.", "The highest power factor is sought among the dopings of 10¹⁷ to 10²¹ per cm³ that give the coefficient the carriers' own sign, and leave the Fermi level within 0.5 eV of the gap.", "Doping only moves the Fermi level in the static crystal's bands, which is crude at 10²¹ per cm³. Phonon drag and polarons are left out, and whether the crystal can be so doped or so heated isn't calculated.", "The remaining notes are on the crystal's structure and ground state.", "The gap in r²SCAN is typically 20 to 30% too narrow, by our tests."], "caution": "Some of these results are doubtful; see the notes after them.", "structure": {"origin_choice": 2, "cell": {"a": 5.772, "c": 12.503}, "sites": [["Sr", "8i", 0.0116, 0.0116, 0.1468], ["Sn", "4c", 0, 0, 0.5], ["O", "4a", 0.75, 0.25, 0], ["O", "4e", 0.25, 0.25, 0.4753], ["O", "8i", 0.0364, 0.0364, 0.6628]], "relaxed_in": "r²SCAN", "starting_structure": "a calculated one from the Materials Project"}, "values": {"net_doping_per_cm3": [1e+18, 1e+19, 1e+20, 1e+21], "seebeck_coefficient_microvolt_per_K": {"300 K": [-371, -184, -55, null], "600 K": [-462, -268, -103, null], "900 K": [-516, -320, -142, null]}, "seebeck_coefficient_with_scattering_by_density_of_states_microvolt_per_K": {"300 K": [-322, -143, -33, null], "600 K": [-412, -220, -69, null], "900 K": [-464, -269, -98, null]}, "seebeck_coefficient_by_axis_microvolt_per_K": {"a": {"300 K": [-372, -184, -55, null], "600 K": [-463, -268, -104, null], "900 K": [-518, -322, -144, null]}, "c": {"300 K": [-370, -183, -54, null], "600 K": [-459, -265, -101, null], "900 K": [-511, -315, -135, null]}}, "conductivity_over_relaxation_time_1e18_per_ohm_m_s": {"300 K": [0.072, 0.72, 6.7, null], "600 K": [0.07, 0.7, 6.7, null], "900 K": [0.068, 0.68, 6.5, null]}, "conductivity_over_relaxation_time_by_axis_1e18_per_ohm_m_s": {"a": {"300 K": [0.079, 0.79, 7.5, null], "600 K": [0.077, 0.77, 7.4, null], "900 K": [0.075, 0.75, 7.3, null]}, "c": {"300 K": [0.059, 0.58, 5.2, null], "600 K": [0.056, 0.56, 5.2, null], "900 K": [0.053, 0.53, 5.0, null]}}, "fermi_level_above_the_conduction_band_bottom_eV": {"300 K": [-0.04, 0.03, 0.19, null], "600 K": [-0.15, -0.02, 0.18, null], "900 K": [-0.27, -0.08, 0.16, null]}, "conductivity_mass_in_electron_masses": {"300 K": [0.39, 0.39, 0.42, null], "600 K": [0.4, 0.4, 0.42, null], "900 K": [0.41, 0.42, 0.43, null]}, "seebeck_mass_in_electron_masses": {"300 K": [0.39, 0.39, 0.4, null], "600 K": [0.39, 0.39, 0.4, null], "900 K": [0.4, 0.4, 0.41, null]}, "highest_power_factor_over_relaxation_time_1e10_W_per_m_K2_s": {"300 K": 2.6, "600 K": 7.3, "900 K": 13}, "doping_at_that_power_factor_per_cm3": {"300 K": 2e+19, "600 K": 6e+19, "900 K": 1e+20}, "seebeck_coefficient_at_that_power_factor_microvolt_per_K": {"300 K": -130, "600 K": -130, "900 K": -134}, "gap_of_these_bands_eV": 4.57}, "ground_state": {"method": "r²SCAN", "program": "dft", "energy_above_hull_meV_per_atom": 0, "magnetic_order": "none"}, "notes_on_the_results": {"notes": ["The bands are r²SCAN's, corrected by a fit to HSE06's own levels at 46 k-points. Near the edges the fit misses a point that is left out of it by about 9 meV, on average.", "The bands have a gap of 4.57 eV, against a gap of 3.62 eV in r²SCAN with spin–orbit coupling.", "Within 0.3 eV of their bottom, the conduction bands have minima at Γ (one valley). Near the valence band's top the fit misses one of HSE06's own levels by 40 meV.", "A null Seebeck coefficient at one doping is where the Fermi level would lie over 0.5 eV beyond the gap, which wasn't calculated."], "on_the_method": {"known_error": "In our only tests with gaps over 1 eV in r²SCAN, on three oxides and TiCoSb, whose gaps reach 2.2 eV, it fell short of all 14 measured coefficients, typically by a third."}}, "run_times": {"this_property": ["r²SCAN+SOC single point with band energies, 4 runs (28 atoms, 32 k-points): from 22 s (bands at 4 k-points) to 61 s (bands at 49 k-points) on 16 vCPUs (AMD EPYC), summing to 2.5 min.", "Gaussian-process model of a hybrid's correction to the bands, 4 runs: 1 to 2 s each on 4 vCPUs (Intel Xeon), summing to 5 s.", "HSE06+SOC single point with band energies, 6 runs (28 atoms, 8 k-points, light settings): from 99 s (bands at 6 k-points) to 2.9 min (bands at 9 k-points) on 32 vCPUs (AMD EPYC), summing to 13 min.", "BoltzTraP2, band interpolation and Boltzmann transport (28 atoms, 28 bands, 54 irreducible k-points): 6 s on 4 vCPUs (Intel Xeon).", "BoltzTraP2, band interpolation and search for valleys (28 atoms, 28 bands, 54 irreducible k-points): 2 s on 4 vCPUs (Intel Xeon).", "Together these used 7.6 vCPU-hours."]}}